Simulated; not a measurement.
{"formula": "TmCo2Ge2", "space_group": "I4/mmm", "property": "orbital make-up of the electronic states", "method": {"name": "r²SCAN, with Löwdin's projections of the states", "program": "our DFT code", "known_error": "In our tests on 61 crystals, our DFT code and VASP agreed within 0.05 eV on a centre and 1 point on a share nine times in ten, but another choice of orbitals often changes a share by 10 to 60% of itself, and typically moves a centre by 0.1 eV, or by 0.3 for an early metal's d and 0.7 for a metal's p."}, "notes": ["Our DFT code projects the states on free atoms' orbitals, made orthogonal by Löwdin's method, and our own script averages over energy, so counts and shares are approximate.", "A shell's centre is the mean energy of the middle 80% of its filled states, over all its element's atoms, and its marks are the means around their 10% and 90% points. Its count includes its share of the bonds, so a formally empty shell has one too.", "Energies are from the Fermi level, and states are counted down to −12 eV, or −17 for Tm 5d, Ge 4s and Ge 4p. A shell may have gaps between its marks, so its centre is a mean and needn't be a level. Weight in a distant band can pull a mark far out, and the centre too.", "Densities of states are of both spins, and are converged to about 5%, except beside narrow peaks and in dips. Those at the Fermi level are averaged over about 0.1 eV, so beside a steep edge they take in its tail.", "The rest of the states lies in shells that aren't named, such as most elements' outer s, or in no orbital, as between the atoms. Most metals' empty p shells aren't projected on, so their neighbours' counts and shares take in part of that weight.", "The d shell of Tm is wide enough to take in part of the neighbours' states, so its weight in the filled states and at the Fermi level can be too high.", "The remaining notes are on the crystal's structure and ground state.", "Tm is calculated as trivalent, with its 4f electrons held in the core, so their moment and levels are left out. Its PAW file is pslibrary's, regenerated with an added f projector that was set by agreement with VASP."], "caution": "The crystal's structure or ground state is in some doubt; see the notes after the results.", "structure": {"cell": {"a": 3.911, "c": 10.004}, "sites": [["Tm", "2a", 0, 0, 0], ["Co", "4d", 0, 0.5, 0.25], ["Ge", "4e", 0, 0, 0.374]], "relaxed_in": "r²SCAN", "starting_structure": "a calculated one from the Materials Project"}, "values": {"filled_shells": {"Tm 5d": {"electrons_per_atom": 2.2, "centre_eV": -3.16, "lower_mark_eV": -9.1, "upper_mark_eV": -0.6}, "Co 3d": {"electrons_per_atom": 7.9, "centre_eV": -2.13, "lower_mark_eV": -3.9, "upper_mark_eV": -0.9}, "Ge 4s": {"electrons_per_atom": 1.3, "centre_eV": -9.7, "lower_mark_eV": -11.4, "upper_mark_eV": -5.5}, "Ge 4p": {"electrons_per_atom": 3.1, "centre_eV": -3.89, "lower_mark_eV": -6.7, "upper_mark_eV": -1.7}}, "states_at_the_fermi_level_per_eV_per_atom": 0.34, "mean_states_per_eV_per_atom_in_ranges_from_the_fermi_level": {"−1.5 to 0 eV": 0.92, "−0.3 to 0 eV": 0.28, "0 to 0.3 eV": 0.63, "0 to 1.5 eV": 0.55}, "shares_at_the_fermi_level_percent": {"Co 3d": 54, "Tm 5d": 21, "Ge 4p": 16, "Ge 4s": 2, "the rest": 7}, "states_at_the_fermi_level_per_eV_per_atom_of_its_element": {"Tm 5d": 0.36, "Co 3d": 0.46, "Ge 4s": 0.017, "Ge 4p": 0.14}}, "ground_state": {"method": "r²SCAN", "program": "our DFT code", "energy_above_hull_meV_per_atom": 0, "magnetic_order_without_4f_moments": "antiferromagnetic"}, "notes_on_the_results": {"notes": ["Within 1.5 eV of the Fermi level the density of states, per eV and atom and averaged over about 0.1 eV, is highest (2.13) at −1.25 eV. It stays above half of that from −1.63 to −0.93 eV, which reaches beyond those 1.5 eV. Within 1.5 eV of the Fermi level it is lowest (0.23) at the upper end of that range.", "The remaining notes are on the crystal's structure and ground state.", "DFT often gives a metal weak moments, outside its 4f shells, that the real one lacks, so this one's may not be real."]}, "run_times": {"this_property": ["Our DFT code, r²SCAN single point with density of states (10 atoms, 324 k-points, 2,023-point k-mesh for the density of states, spin-polarised): 67 s on 16 vCPUs (AMD EPYC)."]}}